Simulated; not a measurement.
{"formula": "Ta14NbSn", "space_group": "Cmmm", "property": "orbital make-up of the electronic states", "method": {"name": "r²SCAN, with Löwdin's projections of the states", "program": "our DFT code", "known_error": "In our tests on 61 crystals, our DFT code and VASP agreed within 0.05 eV on a centre and 1 point on a share nine times in ten, but another choice of orbitals often changes a share by 10 to 60% of itself, and typically moves a centre by 0.1 eV, or by 0.3 for an early metal's d and 0.7 for a metal's p."}, "notes": ["Our DFT code projects the states on free atoms' orbitals, made orthogonal by Löwdin's method, and our own script averages over energy, so counts and shares are approximate.", "A shell's centre is the mean energy of the middle 80% of its filled states, over all its element's atoms, and its marks are the means around their 10% and 90% points. Its count includes its share of the bonds, so a formally empty shell has one too.", "Energies are from the Fermi level, and states are counted down to −17 eV. A shell may have gaps between its marks, so its centre is a mean and needn't be a level. Weight in a distant band can pull a mark far out, and the centre too.", "Densities of states are of both spins, and are converged to about 5%, except beside narrow peaks and in dips. Those at the Fermi level are averaged over about 0.1 eV, so beside a steep edge they take in its tail.", "The rest of the states lies in shells that aren't named, such as most elements' outer s, or in no orbital, as between the atoms. Most metals' empty p shells aren't projected on, so their neighbours' counts and shares take in part of that weight.", "These states are calculated without spin–orbit coupling, which would split Sn 5p and Ta 5d."], "values": {"filled_shells": {"Ta 5d": {"electrons_per_atom": 4.0, "centre_eV": -1.78, "lower_mark_eV": -3.9, "upper_mark_eV": -0.4}, "Nb 4d": {"electrons_per_atom": 4.4, "centre_eV": -1.72, "lower_mark_eV": -3.9, "upper_mark_eV": -0.4}, "Sn 5s": {"electrons_per_atom": 1.2, "centre_eV": -8.71, "lower_mark_eV": -9.5, "upper_mark_eV": -4.7}, "Sn 5p": {"electrons_per_atom": 3.0, "centre_eV": -3.6, "lower_mark_eV": -5.8, "upper_mark_eV": -1.1}}, "states_at_the_fermi_level_per_eV_per_atom": 1.12, "mean_states_per_eV_per_atom_in_ranges_from_the_fermi_level": {"−1.5 to 0 eV": 1.39, "−0.3 to 0 eV": 1.23, "0 to 0.3 eV": 0.98, "0 to 1.5 eV": 0.58}, "shares_at_the_fermi_level_percent": {"Ta 5d": 79, "Nb 4d": 5, "Sn 5p": 1, "the rest": 15}, "states_at_the_fermi_level_per_eV_per_atom_of_its_element": {"Ta 5d": 1.0, "Nb 4d": 0.85, "Sn 5s": 0.046, "Sn 5p": 0.24}}, "structure": {"cell": {"a": 6.605, "b": 9.437, "c": 9.345}, "sites": [["Ta", "2a", 0, 0, 0], ["Ta", "2b", 0.5, 0, 0], ["Ta", "4e", 0.25, 0.25, 0], ["Ta", "4f", 0.25, 0.25, 0.5], ["Ta", "8n", 0, 0.2469, 0.2486], ["Ta", "8o", 0.2612, 0, 0.2451], ["Nb", "2c", 0.5, 0, 0.5], ["Sn", "2d", 0, 0, 0.5]], "relaxed_in": "r²SCAN", "starting_structure": "a calculated one from the Alexandria database"}, "ground_state": {"method": "r²SCAN", "program": "our DFT code", "energy_above_hull_meV_per_atom": 44, "magnetic_order": "none"}, "notes_on_the_results": {"notes": ["Within 1.5 eV of the Fermi level the density of states, per eV and atom and averaged over about 0.1 eV, is highest (1.61) at −1.35 eV. It stays above half of that from −1.78 to +0.28 eV, which reaches beyond those 1.5 eV. Within 1.5 eV of the Fermi level it is lowest (0.39) at the upper end of that range."]}, "run_times": {"this_property": ["Our DFT code, r²SCAN single point with density of states (16 atoms, 196 k-points, 1,008-point k-mesh for the density of states): 33 s on 16 vCPUs (AMD EPYC)."]}}